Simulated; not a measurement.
{"formula": "C8H5F3N2O", "space_group": "P-1", "property": "spin–orbit splittings at the band edges", "method": {"name": "r²SCAN with spin–orbit coupling", "program": "dft", "known_error": "In our tests on 11 semiconductors with no atom heavier than tellurium, r²SCAN's split-off energies were typically 5% under the measured ones (in Carrier and Wei, arXiv:cond-mat/0403409), while its gaps are usually too narrow, and its spin splittings have had only one test against measurement (Sakano et al., arXiv:1205.3005)."}, "notes": ["The bands, and so the gap, were made self-consistent with spin–orbit coupling, with no atom moved.", "The crystal has an inversion, which with time reversal keeps every level twofold, so no band's spins are split.", "Coordinates of k are in the reciprocal axes of the conventional cell.", "The remaining notes are on the crystal's structure and ground state.", "In a crystal of molecules, the gap in r²SCAN+rVV10 was typically 35 to 45% narrower than by G₀W₀ in our tests."], "structure": {"cell": {"a": 7, "b": 7.109, "c": 8.31, "alpha": 106.2, "beta": 93.53, "gamma": 107.46}, "sites": [["C", "2i", 0.0173, 0.251, 0.0324], ["C", "2i", 0.0531, 0.2595, 0.3267], ["C", "2i", 0.0906, 0.2991, 0.8891], ["C", "2i", 0.1377, 0.3002, 0.1877], ["C", "2i", 0.1542, 0.8365, 0.6924], ["C", "2i", 0.1985, 0.8545, 0.9888], ["C", "2i", 0.2603, 0.897, 0.5565], ["C", "2i", 0.3645, 0.4043, 0.2096], ["H", "2i", 0.1453, 0.2991, 0.4483], ["H", "2i", 0.1702, 0.8108, 0.4318], ["H", "2i", 0.2867, 0.0626, 0.5779], ["H", "2i", 0.4077, 0.8751, 0.5619], ["H", "2i", 0.4243, 0.9639, 0.8578], ["O", "2i", 0.316, 0.9163, 0.1246], ["N", "2i", 0.1423, 0.3399, 0.7696], ["N", "2i", 0.2688, 0.8888, 0.8445], ["F", "2i", 0.4096, 0.6099, 0.2418], ["F", "2i", 0.4412, 0.3327, 0.0702], ["F", "2i", 0.4621, 0.3741, 0.3391]], "relaxed_in": "r²SCAN+rVV10", "starting_structure": "a measured one from the Crystallography Open Database"}, "values": {"r²SCAN_gap_without_the_coupling_eV": 2.65, "r²SCAN_gap_with_the_coupling_eV": 2.66, "valence_top_at": "zone-boundary point k = (0, 0.5, −0.5)", "conduction_bottom_at": "near k = (0.25, 0.33, 0)", "valence_spin_splitting_meV": 0, "valence_spin_splitting_coefficient_α_eV_Å": 0, "conduction_spin_splitting_meV": 0, "conduction_spin_splitting_coefficient_α_eV_Å": 0}, "ground_state": {"method": "r²SCAN+rVV10", "program": "dft", "energy_above_hull_meV_per_atom": 266, "magnetic_order": "none"}, "notes_on_the_results": {"notes": ["Without the coupling, neither edge is a threefold level that lies clear of the other bands, so no split-off energy is given.", "The remaining notes are on the crystal's structure and ground state.", "Its volume ends 10% smaller and its cell's b ends 6% shorter than in the measured structure from which it began. The calculation leaves out thermal and zero-point expansion."]}, "run_times": {"this_property": ["r²SCAN single point, 2 runs (38 atoms): 6 s (36 k-points) and 13 s (120 k-points) on 16 vCPUs (AMD EPYC).", "r²SCAN single point with band energies, 3 runs (38 atoms, 36 k-points): from 10 s (bands at 53 k-points) to 21 s (bands at 115 k-points) on 16 vCPUs (AMD EPYC), summing to 42 s.", "r²SCAN+SOC single point with band energies (38 atoms, 36 k-points, with a search for the band edges over many further k-points): 24 s on 16 vCPUs (AMD EPYC).", "Together these used 23 vCPU-minutes."]}}